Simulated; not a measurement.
{"formula": "TlNb(PO4)2", "space_group": "C2/m", "property": "band gap", "method": {"name": "HSE06, without phonons or spin–orbit coupling, but for the values that name the coupling", "program": "dft", "known_error": "In our tests on 25 oxides of early transition metals to which it gave 2 to 4 eV, HSE06 missed the measured gap, mostly an edge of absorption, by 0.4 eV on average, and was usually too wide."}, "notes": ["The change that spin–orbit coupling makes to the gap is from HSE06 made self-consistent with it.", "Coordinates of k are in the reciprocal axes of the conventional cell."], "structure": {"cell": {"a": 8.639, "b": 5.251, "c": 8.342, "beta": 93}, "sites": [["Tl", "2a", 0, 0, 0], ["Nb", "2c", 0, 0, 0.5], ["P", "4i", 0.3568, 0, 0.7049], ["O", "4i", 0.2139, 0, 0.5823], ["O", "4i", 0.316, 0, 0.8748], ["O", "8j", 0.0458, 0.2636, 0.3402]], "relaxed_in": "r²SCAN", "starting_structure": "a calculated one from the Open Quantum Materials Database"}, "values": {"band_gap_eV": 3.75, "gap_type": "indirect", "valence_top_at": "zone-boundary point k = (1, 0, −0.5)", "conduction_bottom_at": "zone-boundary point k = (0, 0, 0.5)", "least_direct_gap_eV": 3.8, "least_direct_gap_at": "zone-boundary point k = (1, 0, −0.5)", "band_gap_with_spin_orbit_eV": 3.74, "least_direct_gap_with_spin_orbit_eV": 3.8}, "ground_state": {"method": "r²SCAN", "program": "dft", "energy_above_hull_meV_per_atom": 0, "band_gap_eV": 2.94, "band_gap_with_spin_orbit_eV": 2.92, "magnetic_order": "none"}, "run_times": {"this_property": ["HSE06 single point with band energies (12 atoms, 63 k-points, bands at 9 k-points): 32 s on 16 vCPUs (Intel Xeon).", "HSE06 single point (12 atoms, 24 k-points): 13 s on 16 vCPUs (Intel Xeon).", "HSE06+SOC single point (12 atoms, 24 k-points): 33 s on 16 vCPUs (Intel Xeon).", "Together these used 21 vCPU-minutes."]}}